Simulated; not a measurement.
{"formula": "Al2SiO5", "space_group": "P-1", "property": "point defect", "of": {"defect": "F on O's site", "site": ["O", "2i", 0.3192, 0.1223, 0.3151]}, "method": {"name": "HSE06 supercell at one k-point, with the atoms relaxed from where r²SCAN left them after a search in PBEsol, and corrected for its size, with r²SCAN's changes of energy in a larger supercell of 224 atoms", "program": "VASP 6.6.1, with our DFT code for the band gap and the permittivities, and pydefect 0.10.1 for the correction", "known_error": "Twenty donors' levels were 0.13 eV from measured ones on average, but the eight deeper than 0.1 eV were 0.3 off and the worst 1.2; those tests had no larger supercell and no relaxation in the hybrid."}, "notes": ["Only the nearest neighbours are listed, so longer bonds may be left out. An element's sites are numbered in the order in which the structure lists them.", "The remaining notes are on the crystal's structure and ground state.", "The gap in r²SCAN is typically 20 to 30% too narrow, by our tests."], "caution": "Some of these results are doubtful; see the notes after them.", "structure": {"cell": {"a": 5.572, "b": 7.126, "c": 7.851, "alpha": 74, "beta": 89.98, "gamma": 78.88}, "sites": [["Al", "2i", 0.042, 0.3246, 0.296], ["Al", "2i", 0.1405, 0.9004, 0.3864], ["Al", "2i", 0.3357, 0.1115, 0.083], ["Al", "2i", 0.4504, 0.7028, 0.6988], ["Si", "2i", 0.2065, 0.7037, 0.065], ["Si", "2i", 0.3106, 0.2912, 0.6684], ["O", "2i", 0.0344, 0.2911, 0.0533], ["O", "2i", 0.0711, 0.2823, 0.5547], ["O", "2i", 0.1392, 0.8785, 0.6307], ["O", "2i", 0.1669, 0.8914, 0.1524], ["O", "2i", 0.2558, 0.4983, 0.2309], ["O", "2i", 0.2555, 0.501, 0.7249], ["O", "2i", 0.3192, 0.1223, 0.3151], ["O", "2i", 0.3711, 0.1094, 0.8532], ["O", "2i", 0.4352, 0.7167, 0.9354], ["O", "2i", 0.4549, 0.7249, 0.4546]], "relaxed_in": "r²SCAN", "starting_structure": "a measured one from the Crystallography Open Database"}, "values": {"host_band_gap_eV": 7.72, "stable_charges": null, "transition_levels": [{"charges": "+1/-1", "above_valence_band_eV": null, "below_conduction_band_eV": null}]}, "ground_state": {"method": "r²SCAN", "program": "our DFT code", "energy_above_hull_meV_per_atom": 0, "magnetic_order": "none"}, "notes_on_the_results": {"notes": ["Charges from +1 to −1 were calculated, in a supercell of 96 atoms whose images lie 9.6 Å apart. There, at one mean-value k-point, away from Γ, VASP relaxed 41 defect structures with PBEsol, and then, with r²SCAN, the best at each charge that the defect held. A relaxation stops, often at its first step in the second functional, once it is predicted to gain under 4 meV more in the first or 8 meV in the second, and that gain is counted. One that runs out of steps may have up to 50 meV left. The size correction (after Kumagai and Oba) uses a static permittivity of 7.7 to 8.3 by axis. Each of three sites of O had its own search through the charges. The numbers here are for the site O7, on which the defect costs least in PBEsol at a charge of +1. Of the ten sites that O has, only three were calculated.", "VASP then relaxed the perfect cell and three of the defect's structures in HSE06, on the same lattice. The perfect cell's atoms moved by up to 0.01 Å, which gained 0.01 eV, and the defect's structures were given the same moves beforehand. The valence-band top is the perfect cell's highest level, moved by r²SCAN's step from its k-point to the true top. The gap of 7.72 eV is HSE06's by our DFT code on r²SCAN's structure, plus the 0.02 eV by which relaxing widened it at the cell's k-point.", "With r²SCAN, VASP also relaxed the states that are stable or nearly so in a larger supercell, of 224 atoms whose images lie 13.2 Å apart, and corrected them likewise. That changed their energies by −0.04 eV at +1 and 0.00 eV at −1. HSE06 wasn't run in that cell, and its energies at those charges are given the same changes.", "As the Fermi level rises through the gap, the defect's charge seems to go from +1 to −1. (+1/−1) isn't settled: at a charge of 0, the search for a trapped electron found only one that has at most a quarter of its orbital on any one atom, and whose depth this method can't give. Such a carrier can still be a small polaron that one atom shares with its neighbours. By r²SCAN or r²SCAN+rVV10, with the self-interaction taken out, most that we examined had over two thirds of their orbital on seven atoms. Whatever that state's energy, the charges +1 and −1 cross 6.98 eV above the valence-band top and 0.74 eV below the conduction-band bottom, so the donor level is at least that deep. The charge of −1 may not be stable at all, since the state at a charge of 0 may lie lower.", "Counting from the valence-band top, the study from r²SCAN's energies, in HSE06's gap of 7.70 eV on r²SCAN's structure, has (+1/−1) unsettled at 7.09 eV.", "At a charge of +1, it has 4 Al at 1.94 to 2.16 Å, where O had 4 Al at 1.84 to 1.98 Å. At a charge of −1, it has 1 Al at 1.74 Å, where O had 4 Al at 1.84 to 1.98 Å (of which 3 Al are now 2.48 to 2.79 Å away), and lies 1.2 Å off the site.", "The defect's own relaxation in HSE06 gained 0.00 eV at +1 and 0.01 eV at −1.", "The levels on the other sites are only for information, and are from r²SCAN's energies in the first supercell, counted from HSE06's valence-band top. On O9 it costs 0.45 eV more in mid-gap, and has (+1/−1) at 5.60 eV. On O6 it costs 0.65 eV more in mid-gap, and has (+1/−1) at 6.15 eV.", "These further numbers aren't settled. A state at a charge of 0 isn't counted, since a carrier is held only weakly or loosely, and a distortion that wasn't calculated might trap it. If it is counted, then by HSE06's own states, at +1, 0 and −1, the metastable (+1/0) lies 0.09 eV below the conduction-band bottom, and the uncounted state at a charge of 0 misses being stable by 0.65 eV.", "HSE06 often makes so wide a gap too narrow, by a few tenths of an eV or, in the widest, by over 2 eV, so levels may lie further from one edge or both than is given, and one just inside the true gap may be missed."]}, "run_times": {"this_property": ["Our DFT code, r²SCAN single point (32 atoms, 36 k-points): 6 s on 16 vCPUs (AMD EPYC).", "Our DFT code, HSE06 single point with band energies (32 atoms, 24 k-points, bands at 5 k-points): 2.2 min on 16 vCPUs (AMD EPYC).", "Our DFT code, r²SCAN single point with band energies (32 atoms, 72 k-points, bands at 4 k-points): 13 s on 16 vCPUs (AMD EPYC).", "Our DFT code, r²SCAN DFPT Γ-point phonons, permittivity and Born charges with their ground state (32 atoms, 36 k-points, further k-points of its own for the field's response): 88 s on 16 vCPUs (AMD EPYC).", "pydefect, finite-size charge corrections, 50 runs: 2 to 4 s each on 4 vCPUs, summing to 2.4 min.", "Its runs, timed or not, include those on the perfect crystal, and the semilocal search for the defect's structures."]}}